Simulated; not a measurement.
{"formula": "Pu2TcAu", "space_group": "P4/mmm", "property": "magnetic ground state among collinear orders", "method": {"name": "r²SCAN", "program": "dft", "known_error": "On compounds of Ce, Yb and the actinides in our tests, it told rightly whether a magnet has a net moment or is an antiferromagnet in 29 of 41, and gave moments to 30 of 43 that have no magnetic order."}, "notes": ["The moments are spins alone, and a site's is that within a sphere whose radius is about 0.4 of its atom's shortest bond.", "The values with spin–orbit coupling rest on a further run, with no atom moved and the spins started along c. All the others leave it out. A small change in an actinide's spin doesn't show that the coupling matters little.", "The polarisation is averaged over about 0.1 eV.", "A partly filled 5f shell has several states in r²SCAN, and a calculation can end in one that is up to 0.1 eV per atom above the lowest, with another gap and another ranking of the magnetic orders. In our tests, r²SCAN's volumes for metals with moments on plutonium ran from 6% too small to 10% too large.", "The moments on plutonium are the spins alone, without the orbital moment, which opposes the spin and is usually as large or larger. The real moments on plutonium, and their order, may be quite different, and in many such metals they vanish. With five 5f electrons plutonium's real moment is about 1 μB at most, and with six it is zero, so a larger spin here doesn't mean a larger real moment.", "DFT can miss strong correlation in the 5f bands of plutonium, so the real states at the Fermi level may be quite different.", "r²SCAN can give a metal moments that are too large, or that the real one lacks, and can choose the wrong order."], "caution": "Some of these results are doubtful; see the notes after them.", "structure": {"cell": {"a": 3.247, "c": 8.146}, "sites": [["Pu", "2g", 0, 0, 0.2273], ["Tc", "1c", 0.5, 0.5, 0], ["Au", "1d", 0.5, 0.5, 0.5]], "relaxed_in": "r²SCAN", "starting_structure": "a calculated one from the Alexandria database"}, "values": {"magnetic_order": "ferrimagnetic", "kind_of_order_is_decided_in_this_method": true, "net_moment_μB_per_formula_unit": 10.01, "magnetisation_T": 1.36, "site_moments_μB": {"Pu": 4.97, "Tc": -1.29, "Au": 0.07}, "spin_polarisation_at_fermi_level_percent": 75, "with_spin_orbit": {"sizes_of_spin_moments_μB": {"Pu": 4.73, "Tc": 1.21}, "net_spin_moment_μB_per_formula_unit": 9.57}, "without_it_on_the_same_k_points": {"sizes_of_spin_moments_μB": {"Pu": 4.97, "Tc": 1.29}, "net_spin_moment_μB_per_formula_unit": 10.0}, "list_of_orders": [{"order": "parallel spins on Pu with Tc opposed", "energy_meV_per_magnetic_atom": 0}, {"order": "spins opposed in none of the Pu–Pu pairs at 3.25 Å, none at 3.71 Å and all at 4.44 Å", "energy_meV_per_magnetic_atom": 14.2}, {"order": "spins opposed in half of the Pu–Pu pairs at 3.25 Å, all at 3.71 Å and all at 4.44 Å", "energy_meV_per_magnetic_atom": 72}, {"order": "spins opposed in half of the Pu–Pu pairs at 3.25 Å, all at 3.71 Å and none at 4.44 Å", "energy_meV_per_magnetic_atom": 86}, {"order": "spins opposed in all of the Pu–Pu pairs at 3.25 Å, none at 3.71 Å and none at 4.44 Å", "energy_meV_per_magnetic_atom": 145}]}, "ground_state": {"method": "r²SCAN", "program": "dft", "energy_above_hull_meV_per_atom": 39}, "notes_on_the_results": {"notes": ["By their coarse meshes of k-points, the list's energies can be several meV off.", "Spins are opposed in all of the Pu–Tc pairs at 2.95 Å and in none of the Pu–Pu pairs at 3.25 Å.", "This is the lowest state found from 13 collinear starts. The list's distances and energies, per Pu or Tc atom, are from rougher runs with fewer k-points, on the structure relaxed from parallel spins. With the two compared states relaxed and with the full k-points, the best other state whose large spins aren't parallel lies 11.2 meV per Pu or Tc atom higher. The list leaves out further states, from +150 up.", "Spin–orbit coupling takes the ground state's density of states at the Fermi level from 1.27 to 1.65 per eV per atom. So large a change may come from a sharp peak, and is then unreliable."]}}